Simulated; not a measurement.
{"series": "Ti on Si in 4H-SiC", "what_changes": "the dopant's concentration, and with it the shape of its ordered array", "about": "These values are gathered from the members' own records, and the series may have further members that aren't given here. A pair of members is compared in the methods that have both. The methods disagree on it if two put it in opposite orders, each by more than any stated margin, and it's otherwise too close to tell if one is within that margin. Signs are counted likewise. A percentage is null where the mean size is within the margin. Agreement between methods doesn't show that they're right.", "quantities": [{"quantity": "free electrons for each dopant, with holes negative", "methods_and_checks": ["Plane-wave PAW calculations in VASP 6.6.1 (our patched build) of ordered supercells with the undoped lattice, on r²SCAN's structures (with rVV10 in a layered host), with no spin–orbit coupling. Our own script unfolds their bands onto the host's."], "members": [{"member": "1.56% of the Si sites (7.6×10²⁰ cm⁻³)", "note": "It takes the site Si 2a, beside 4 C (quasi-cubic). Another site or form lies close, and the other methods might prefer it.", "HSE06": 0.0, "r²SCAN": 0.0, "TASK": 0.0, "LAK": 0.0}, {"member": "2.78% of the Si sites (1.3×10²¹ cm⁻³)", "note": "It takes the site Si 2a, beside 4 C (quasi-cubic). Another site or form lies close, and the other methods might prefer it. In HSE06, r²SCAN, TASK and LAK other states lie between the host's edges, so the cell's own gap is narrower.", "HSE06": 0.0, "r²SCAN": 0.0, "TASK": 0.0, "LAK": 0.0}, {"member": "6.25% of the Si sites (3.0×10²¹ cm⁻³)", "note": "It takes the site Si 2a, beside 4 C (quasi-cubic). Another site or form lies close, and the other methods might prefer it. In LAK a band edge isn't well defined. In HSE06, r²SCAN and TASK other states lie between the host's edges, so the cell's own gap is narrower.", "HSE06": 0.0, "r²SCAN": 0.0, "TASK": 0.0, "LAK": 0.0}], "agreement": {"margin": 0.15, "all methods": {"on_each_member's_sign": {"agree": 0, "disagree": 0, "too_close_to_tell": 3}, "on_each_pair's_order": {"agree": 0, "disagree": 0, "too_close_to_tell": 3}}, "r²SCAN against HSE06": {"on_each_member's_sign": {"agree": 0, "disagree": 0, "too_close_to_tell": 3}, "on_each_pair's_order": {"agree": 0, "disagree": 0, "too_close_to_tell": 3}, "mean_difference": 0.0, "mean_absolute_difference_as_percent_of_the_mean_size": null, "mean_absolute_difference_in_changes_between_members_as_percent_of_their_mean_size": null}, "TASK against HSE06": {"on_each_member's_sign": {"agree": 0, "disagree": 0, "too_close_to_tell": 3}, "on_each_pair's_order": {"agree": 0, "disagree": 0, "too_close_to_tell": 3}, "mean_difference": 0.0, "mean_absolute_difference_as_percent_of_the_mean_size": null, "mean_absolute_difference_in_changes_between_members_as_percent_of_their_mean_size": null}, "LAK against HSE06": {"on_each_member's_sign": {"agree": 0, "disagree": 0, "too_close_to_tell": 3}, "on_each_pair's_order": {"agree": 0, "disagree": 0, "too_close_to_tell": 3}, "mean_difference": 0.0, "mean_absolute_difference_as_percent_of_the_mean_size": null, "mean_absolute_difference_in_changes_between_members_as_percent_of_their_mean_size": null}}}, {"quantity": "the gap between the cell's own filled and empty bands, at the undoped lattice, in eV", "methods_and_checks": ["Plane-wave PAW calculations in VASP 6.6.1 (our patched build) of ordered supercells with the undoped lattice, on r²SCAN's structures (with rVV10 in a layered host), with no spin–orbit coupling. Our own script unfolds their bands onto the host's. It's over the k-points that were run, and counts the dopant's own bands. It's negative where they overlap, and isn't given where the carriers are clearly free or a band is partly filled."], "members": [{"member": "1.56% of the Si sites (7.6×10²⁰ cm⁻³)", "note": "It takes the site Si 2a, beside 4 C (quasi-cubic). Another site or form lies close, and the other methods might prefer it.", "HSE06": 3.102, "r²SCAN": 2.569, "TASK": 2.91, "LAK": 2.934}, {"member": "2.78% of the Si sites (1.3×10²¹ cm⁻³)", "note": "It takes the site Si 2a, beside 4 C (quasi-cubic). Another site or form lies close, and the other methods might prefer it. In HSE06, r²SCAN, TASK and LAK other states lie between the host's edges, so the cell's own gap is narrower.", "HSE06": 3.035, "r²SCAN": 2.498, "TASK": 2.832, "LAK": 2.836}, {"member": "6.25% of the Si sites (3.0×10²¹ cm⁻³)", "note": "It takes the site Si 2a, beside 4 C (quasi-cubic). Another site or form lies close, and the other methods might prefer it. In LAK a band edge isn't well defined. In HSE06, r²SCAN and TASK other states lie between the host's edges, so the cell's own gap is narrower.", "HSE06": 3.176, "r²SCAN": 2.601, "TASK": 2.964, "LAK": 2.948}], "agreement": {"margin": 0.01, "all methods": {"on_each_member's_sign": {"agree": 3, "disagree": 0}, "on_each_pair's_order": {"agree": 3, "disagree": 0}}, "r²SCAN against HSE06": {"on_each_member's_sign": {"agree": 3, "disagree": 0}, "on_each_pair's_order": {"agree": 3, "disagree": 0}, "mean_difference": -0.548, "mean_absolute_difference_as_percent_of_the_mean_size": 17.7, "mean_absolute_difference_in_changes_between_members_as_percent_of_their_mean_size": 29.8}, "TASK against HSE06": {"on_each_member's_sign": {"agree": 3, "disagree": 0}, "on_each_pair's_order": {"agree": 3, "disagree": 0}, "mean_difference": -0.202, "mean_absolute_difference_as_percent_of_the_mean_size": 6.5, "mean_absolute_difference_in_changes_between_members_as_percent_of_their_mean_size": 14.2}, "LAK against HSE06": {"on_each_member's_sign": {"agree": 3, "disagree": 0}, "on_each_pair's_order": {"agree": 3, "disagree": 0}, "mean_difference": -0.198, "mean_absolute_difference_as_percent_of_the_mean_size": 6.4, "mean_absolute_difference_in_changes_between_members_as_percent_of_their_mean_size": 42.6}}}, {"quantity": "the change in the gap between the host's band edges, at the undoped lattice, in eV", "methods_and_checks": ["Plane-wave PAW calculations in VASP 6.6.1 (our patched build) of ordered supercells with the undoped lattice, on r²SCAN's structures (with rVV10 in a layered host), with no spin–orbit coupling. Our own script unfolds their bands onto the host's. None of these functionals has the carriers' dynamical screening, which narrows a real doped crystal's gap, and only the hybrid has part of their exchange. The gap's narrowing by carriers missed our check: for Si in β-Ga₂O₃ and Zn in GaAs, HSE06 gave only about 12% of that inferred from measurements, and the meta-GGAs about 5%. For 11 isovalent dopants in tetrahedral hosts and In₂O₃, HSE06's change of gap, with the lattice free, always had the measured sign, and a median error of 0.02 eV, or 18% (15 to 34% in the meta-GGAs). It missed our check on the differences between one host's dopants. The array's shape matters. For 147 dopants in two shapes of cell, scaled to one concentration, r²SCAN's change of gap differed by a median of 0.012 eV (28% of it), and for one in ten by over 0.04 eV, or more than its own size. The edges are the host's own, at Γ and at M, and each is the mean of any states that the dopant splits, at one k-point of the cell. Its own states, a split-off one or another valley may lie further into the gap."], "members": [{"member": "1.56% of the Si sites (7.6×10²⁰ cm⁻³)", "note": "It takes the site Si 2a, beside 4 C (quasi-cubic). Another site or form lies close, and the other methods might prefer it.", "HSE06": -0.002, "r²SCAN": -0.004, "TASK": -0.01, "LAK": -0.032}, {"member": "2.78% of the Si sites (1.3×10²¹ cm⁻³)", "note": "It takes the site Si 2a, beside 4 C (quasi-cubic). Another site or form lies close, and the other methods might prefer it. In HSE06, r²SCAN, TASK and LAK other states lie between the host's edges, so the cell's own gap is narrower.", "HSE06": 0.01, "r²SCAN": -0.035, "TASK": 0.009, "LAK": 0.011}, {"member": "6.25% of the Si sites (3.0×10²¹ cm⁻³)", "note": "It takes the site Si 2a, beside 4 C (quasi-cubic). Another site or form lies close, and the other methods might prefer it. In LAK a band edge isn't well defined. In HSE06, r²SCAN and TASK other states lie between the host's edges, so the cell's own gap is narrower.", "HSE06": 0.095, "r²SCAN": 0.08, "TASK": 0.073}], "agreement": {"margin": 0.01, "all methods": {"on_each_member's_sign": {"agree": 1, "disagree": 1, "too_close_to_tell": 1}, "on_each_pair's_order": {"agree": 2, "disagree": 1}}, "r²SCAN against HSE06": {"on_each_member's_sign": {"agree": 1, "disagree": 0, "too_close_to_tell": 2}, "on_each_pair's_order": {"agree": 2, "disagree": 1}, "mean_difference": -0.0207, "mean_absolute_difference_as_percent_of_the_mean_size": 57.9, "mean_absolute_difference_in_changes_between_members_as_percent_of_their_mean_size": 44.3}, "TASK against HSE06": {"on_each_member's_sign": {"agree": 1, "disagree": 0, "too_close_to_tell": 2}, "on_each_pair's_order": {"agree": 3, "disagree": 0}, "mean_difference": -0.0103, "mean_absolute_difference_as_percent_of_the_mean_size": 29.0, "mean_absolute_difference_in_changes_between_members_as_percent_of_their_mean_size": 21.6}, "LAK against HSE06": {"on_each_member's_sign": {"agree": 0, "disagree": 0, "too_close_to_tell": 2}, "on_each_pair's_order": {"agree": 1, "disagree": 0}, "mean_difference": -0.0145, "mean_absolute_difference_as_percent_of_the_mean_size": null, "mean_absolute_difference_in_changes_between_members_as_percent_of_their_mean_size": 258.3}}}, {"quantity": "the change in the gap once the lattice is free, in eV", "methods_and_checks": ["Plane-wave PAW calculations in VASP 6.6.1 (our patched build) of ordered supercells with the undoped lattice, on r²SCAN's structures (with rVV10 in a layered host), with no spin–orbit coupling. Our own script unfolds their bands onto the host's. None of these functionals has the carriers' dynamical screening, which narrows a real doped crystal's gap, and only the hybrid has part of their exchange. The gap's narrowing by carriers missed our check: for Si in β-Ga₂O₃ and Zn in GaAs, HSE06 gave only about 12% of that inferred from measurements, and the meta-GGAs about 5%. For 11 isovalent dopants in tetrahedral hosts and In₂O₃, HSE06's change of gap, with the lattice free, always had the measured sign, and a median error of 0.02 eV, or 18% (15 to 34% in the meta-GGAs). It missed our check on the differences between one host's dopants. The array's shape matters. For 147 dopants in two shapes of cell, scaled to one concentration, r²SCAN's change of gap differed by a median of 0.012 eV (28% of it), and for one in ten by over 0.04 eV, or more than its own size. The edges are the host's own, at Γ and at M, and each is the mean of any states that the dopant splits, at one k-point of the cell. Its own states, a split-off one or another valley may lie further into the gap. To that is added the undoped host's change of gap, in r²SCAN, under the strain that would free the doped cell."], "members": [{"member": "1.56% of the Si sites (7.6×10²⁰ cm⁻³)", "note": "It takes the site Si 2a, beside 4 C (quasi-cubic). Another site or form lies close, and the other methods might prefer it.", "HSE06": 0.001, "r²SCAN": -0.001, "TASK": -0.007, "LAK": -0.029}, {"member": "2.78% of the Si sites (1.3×10²¹ cm⁻³)", "note": "It takes the site Si 2a, beside 4 C (quasi-cubic). Another site or form lies close, and the other methods might prefer it. In HSE06, r²SCAN, TASK and LAK other states lie between the host's edges, so the cell's own gap is narrower.", "HSE06": 0.014, "r²SCAN": -0.031, "TASK": 0.013, "LAK": 0.015}, {"member": "6.25% of the Si sites (3.0×10²¹ cm⁻³)", "note": "It takes the site Si 2a, beside 4 C (quasi-cubic). Another site or form lies close, and the other methods might prefer it. In LAK a band edge isn't well defined. In HSE06, r²SCAN and TASK other states lie between the host's edges, so the cell's own gap is narrower.", "HSE06": 0.097, "r²SCAN": 0.081, "TASK": 0.074}], "agreement": {"margin": 0.01, "all methods": {"on_each_member's_sign": {"agree": 1, "disagree": 1, "too_close_to_tell": 1}, "on_each_pair's_order": {"agree": 2, "disagree": 1}}, "r²SCAN against HSE06": {"on_each_member's_sign": {"agree": 1, "disagree": 1, "too_close_to_tell": 1}, "on_each_pair's_order": {"agree": 2, "disagree": 1}, "mean_difference": -0.021, "mean_absolute_difference_as_percent_of_the_mean_size": 56.2, "mean_absolute_difference_in_changes_between_members_as_percent_of_their_mean_size": 44.8}, "TASK against HSE06": {"on_each_member's_sign": {"agree": 2, "disagree": 0, "too_close_to_tell": 1}, "on_each_pair's_order": {"agree": 3, "disagree": 0}, "mean_difference": -0.0107, "mean_absolute_difference_as_percent_of_the_mean_size": 28.6, "mean_absolute_difference_in_changes_between_members_as_percent_of_their_mean_size": 22.9}, "LAK against HSE06": {"on_each_member's_sign": {"agree": 1, "disagree": 0, "too_close_to_tell": 1}, "on_each_pair's_order": {"agree": 1, "disagree": 0}, "mean_difference": -0.0145, "mean_absolute_difference_as_percent_of_the_mean_size": null, "mean_absolute_difference_in_changes_between_members_as_percent_of_their_mean_size": 238.5}}}, {"quantity": "the lattice's mean linear strain over the dopants' density, in Å³", "methods_and_checks": ["r²SCAN in VASP 6.6.1 (our patched build): the stress of an ordered supercell, relaxed at the undoped lattice, over the host's stiffness. Against measured lattices, for 17 dopants in Si, Ge, diamond, GaAs, GaSb and two oxides, the median error in the strain over the dopants' density was 0.25 Å³, or 9%, with every sign right, which passed our check. In those oxides, Nb's in SrTiO₃ was 1% too large, and Sn's in In₂O₃ 37% too small. It has no layered host."], "members": [{"member": "1.56% of the Si sites (7.6×10²⁰ cm⁻³)", "note": "It takes the site Si 2a, beside 4 C (quasi-cubic). Another site or form lies close, and the other methods might prefer it.", "r²SCAN": 1.8}, {"member": "2.78% of the Si sites (1.3×10²¹ cm⁻³)", "note": "It takes the site Si 2a, beside 4 C (quasi-cubic). Another site or form lies close, and the other methods might prefer it. In HSE06, r²SCAN, TASK and LAK other states lie between the host's edges, so the cell's own gap is narrower.", "r²SCAN": 1.81}, {"member": "6.25% of the Si sites (3.0×10²¹ cm⁻³)", "note": "It takes the site Si 2a, beside 4 C (quasi-cubic). Another site or form lies close, and the other methods might prefer it. In LAK a band edge isn't well defined. In HSE06, r²SCAN and TASK other states lie between the host's edges, so the cell's own gap is narrower.", "r²SCAN": 1.84}]}]}